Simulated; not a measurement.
{"title": "I* + H* → HI(g), at two bonded surface atoms (Ge–I and Ge–H) on otherwise H-covered Ge(110)", "sort": "recombinative desorption", "process": "epitaxy on Ge from the vapour, or its doping, pretreatment or contamination", "equation": "I* + H* → HI(g)", "surface": "H-covered Ge(110): unreconstructed. Each dangling bond bears H, except at the reacting site. The site is two bonded surface atoms (Ge and Ge), of which the first bears I and the second H. In the equation, * marks a group on the surface.", "series": [{"series": "recombinative desorption, as the reaction changes (crystal: Ge; face: (110); cover of the other sites: H; site: two bonded surface atoms)", "what_changes": "the reaction", "here": "I* + H* → HI(g), at two bonded surface atoms (Ge–I and Ge–H)"}, {"series": "recombinative desorption, as the crystal changes (reaction: I* + H* → HI(g); face: (110); cover of the other sites: H; site: two bonded surface atoms)", "what_changes": "the crystal", "here": "Ge, at two bonded surface atoms (Ge–I and Ge–H)"}, {"series": "recombinative desorption, as the face changes (reaction: I* + H* → HI(g); crystal: Ge; cover of the other sites: H)", "what_changes": "the face", "here": "(110), at two bonded surface atoms (Ge–I and Ge–H)"}, {"series": "recombinative desorption, as the site changes (reaction: I* + H* → HI(g); crystal: Ge; face: (110); cover of the other sites: H)", "what_changes": "the site", "here": "at two bonded surface atoms (Ge–I and Ge–H)"}, {"series": "recombinative desorption, as the site's atoms change (reaction: I* + H* → HI(g); crystal: Ge; face: (110); cover of the other sites: H; site: two bonded surface atoms)", "what_changes": "the site's atoms", "here": "at two bonded surface atoms (Ge–I and Ge–H)"}], "method": {"slab": "The slab has 5 atomic layers, and was built at the bulk's r²SCAN+rVV10 lattice constants. Its lowest layer is held, as is the underside's ending of H. The top's reconstruction and cover were chosen, and weren't tested against others. For this record DFT relaxed all but the 24 held atoms of the slab's 84 (Ge₆₀H₂₃I), in a periodic cell of 12.00 by 11.31 Å at 90° (1.36 nm²) that is 25 Å high.", "dft": "Plane-wave PAW DFT in our DFT code, with a cutoff of 510 eV (around which the plane waves fade out), a 2×2 mesh of k-points shifted from Γ by 0.5 and 0.5 of a step, Gaussian smearing of 0.02 eV and a dipole correction. Each gas is one molecule in a box, at the same cutoff. Structures were converged on r²SCAN+rVV10's own forces, to 0.03 eV/Å unless a doubt says otherwise, by our optimiser, in which a learned potential only chooses the next point. Each energy is then a single point with a search for lower electronic states, magnetic ones included. The values in HSE06-D3(BJ), rev-vdW-DF2 and RPBE are such single points on r²SCAN+rVV10's structures, and not those methods' own minima or saddles. RPBE has no dispersion term, so can put a state that dispersion binds, as it does a large adsorbed molecule, far too high.", "search": "Paths were searched with the potential PET-MAD (PET-MAD-S 1.6, learned from r²SCAN without spin), with D3(BJ) added. From 3 choices of reacting atoms it relaxed 189 poses with the bonds half made, tried to climb from 3 of them to saddles, and drove the bonds from 20 other starts, and found 22 paths, repeats included. 2 of the lowest paths were then tried in DFT. The record gives one that runs downhill from the gas if there is one, and otherwise the lowest, preferring those without side reactions. Each saddle has a negative curvature in DFT, and was followed down on both sides. A lower path, or another reaction altogether, may exist.", "clusters": "A value “on a cluster” is the slab's in HSE06-D3(BJ), plus the named method's less HSE06-D3(BJ)'s on H13Ge6I, which is cut from each structure around the reacting atoms, with H on its 10 cut bonds. A gas is its own cluster. Those runs are our DFT code's, all-electron and scalar-relativistic, with the functionals in x2c-TZVPPall with added diffuse functions, and with no counterpoise correction. CCSD(T) is on restricted Hartree–Fock orbitals, with a frozen core and frozen natural orbitals, in x2c-TZVPPall, and MP2 adds the step to x2c-QZVPPall with diffuse functions, without extrapolating. Whatever the cluster leaves out, such as most of a molecule's binding by dispersion, stays the hybrid's. As a test of the cut, the change from r²SCAN+rVV10 to HSE06-D3(BJ) in the barrier differs by 0.01 eV between cluster and slab, or 1% of that value.", "zero_point_terms": "They are harmonic, from the vibrations of 10 atoms at and around the reacting bonds, with all the others held. Each is for r²SCAN+rVV10's own states, and needn't suit a method whose value is between others."}, "known_errors": ["This sort of step missed our check against measurements. Against 6 measured barriers to the desorption of H₂ from Si, Ge and diamond, and of HCl and HBr from Ge, with zero-point terms added and the lowest of our mechanisms for each, r²SCAN+rVV10 was off by 0.33 eV on average (15% of their mean size), and too high in 4. On the same structures the error was 0.34 eV (15%) in HSE06-D3(BJ), 0.43 eV (19%) in rev-vdW-DF2, 0.49 eV (21%) in RPBE. Of 8 differences over 0.3 eV between those cases, r²SCAN+rVV10 had the right sign in 8, and was off by 0.63 eV (39%) on average. Most of the references rest on desorption peaks with an assumed prefactor, and are uncertain by about 15%. The largest misses, on diamond, are each for one mechanism. ", "In 94 random steps of this kind, a second search with two to four times the tries found a path more than 0.1 eV lower, or one with no barrier, in 6, where barriers averaged 1.0 eV. Six slower ones hadn't ended, and neither search can find a mechanism that wasn't among its routes.", "On our structures, mostly of non-metals, VASP's single points repeated 133 of r²SCAN+rVV10's barriers to 0.008 eV on average (1% of their mean size), and 159 reaction energies to 0.012 eV (1%). A finer k-mesh moved such values by under 0.01 eV on average (under 1%), and by 0.17 eV at most.", "Energies are electronic ones, extrapolated to no smearing, with no zero-point, thermal or entropy terms and no spin–orbit coupling. They hold for this slab and coverage, and the slab's size wasn't varied for this case."], "reacting_bonds": {"site_and_mechanism": "the two groups join and leave", "bonds_to_form": ["I83–H84"], "bonds_to_break": ["Ge4–H84"], "pairs_that_the_search_drew_together": ["Ge4–I83"], "bonds_free_to_break_or_stay": ["Ge8–I83"]}, "outcome": "One saddle was found on the path. The path's largest rise is from the surface before the step to the products apart.", "values": [{"quantity": "barrier", "definition": "The energy of the saddle less that of the surface before the step.", "eV": {"r²SCAN+rVV10": 2.01, "CCSD(T) on a cluster": 2.1, "HSE06-D3(BJ)": 2.02, "rev-vdW-DF2": 1.67, "RPBE": 1.68, "ωB97M-V on a cluster": 2.12}, "agreement": "The slab's 3 methods with dispersion span 0.35 eV, or 17% of r²SCAN+rVV10's value.", "zero_point_term_to_add_eV": {"r²SCAN+rVV10": -0.08}}, {"quantity": "reverse barrier", "definition": "The energy of the saddle less that of the path's end.", "eV": {"r²SCAN+rVV10": 0.01, "CCSD(T) on a cluster": 0.05, "HSE06-D3(BJ)": 0.02, "rev-vdW-DF2": 0.04, "RPBE": 0.04, "ωB97M-V on a cluster": 0.09}, "agreement": "The slab's 3 methods with dispersion span 0.03 eV.", "zero_point_term_to_add_eV": {"r²SCAN+rVV10": -0.02}}, {"quantity": "largest rise", "definition": "Each method's own largest rise from one state to a later one, between the reactants and the products, among the states that it calculated. In r²SCAN+rVV10 it's from the surface before the step to the products apart.", "eV": {"r²SCAN+rVV10": 2.4, "CCSD(T) on a cluster": 2.5, "HSE06-D3(BJ)": 2.52, "rev-vdW-DF2": 1.96, "RPBE": 1.68, "ωB97M-V on a cluster": 2.52}, "agreement": "The slab's 3 methods with dispersion span 0.56 eV, or 23% of r²SCAN+rVV10's value.", "zero_point_term_to_add_eV": {"r²SCAN+rVV10": -0.09}}, {"quantity": "reaction energy", "definition": "The energy of the products apart less that of the surface before the step. It's negative where the step releases energy. The surface after is the lowest of 3 relaxed forms.", "eV": {"r²SCAN+rVV10": 2.4, "CCSD(T) on a cluster": 2.5, "HSE06-D3(BJ)": 2.52, "rev-vdW-DF2": 1.96, "RPBE": 1.49, "ωB97M-V on a cluster": 2.52}, "agreement": "The slab's 3 methods with dispersion agree on the sign, and span 0.56 eV, or 23% of r²SCAN+rVV10's value. RPBE, without dispersion, has the same sign as r²SCAN+rVV10.", "zero_point_term_to_add_eV": {"r²SCAN+rVV10": -0.09}}, {"quantity": "reaction energy before anything leaves", "definition": "The energy of the path's end less that of the surface before the step.", "eV": {"r²SCAN+rVV10": 2.0, "CCSD(T) on a cluster": 2.05, "HSE06-D3(BJ)": 2.0, "rev-vdW-DF2": 1.63, "RPBE": 1.64, "ωB97M-V on a cluster": 2.04}, "agreement": "The slab's 3 methods with dispersion agree on the sign, and span 0.37 eV, or 19% of r²SCAN+rVV10's value. RPBE, without dispersion, has the same sign as r²SCAN+rVV10.", "zero_point_term_to_add_eV": {"r²SCAN+rVV10": -0.06}}, {"quantity": "desorption energy of what leaves", "definition": "The energy of the products apart less that of the path's end. It includes the surface's relaxation afterwards, and no barrier to it was searched for.", "eV": {"r²SCAN+rVV10": 0.4, "CCSD(T) on a cluster": 0.44, "HSE06-D3(BJ)": 0.52, "rev-vdW-DF2": 0.33, "RPBE": -0.15, "ωB97M-V on a cluster": 0.48}, "agreement": "The slab's 3 methods with dispersion agree on the sign, and span 0.19 eV, or 48% of r²SCAN+rVV10's value. RPBE, without dispersion, has the opposite sign to r²SCAN+rVV10.", "zero_point_term_to_add_eV": {"r²SCAN+rVV10": -0.03}}], "rate_constants": {"about": "log₁₀ of rates in s⁻¹ over one saddle at one site, by harmonic transition-state theory. Each takes its method's energies, and r²SCAN+rVV10's quantum vibrations of the atoms that the zero-point terms cover, with those under 50 cm⁻¹ raised to that. The spread is that of the methods with dispersion. It isn't the whole error, since tunnelling, other paths, anharmonic motion and the other atoms' entropy are left out. None is given where a barrier is too low for the theory, or from a molecule that the method binds by under 3kT. They haven't been checked against measurements, and aren't rates of growth or etching.", "tables": [{"of": "From the surface before the step over the saddle. The products lie above this saddle, so the whole step can be far slower.", "rates": [{"celsius": 300, "log10_per_second": {"r²SCAN+rVV10": -3.8, "CCSD(T) on a cluster": -4.7, "HSE06-D3(BJ)": -3.9, "rev-vdW-DF2": -0.8, "RPBE": -0.9, "ωB97M-V on a cluster": -4.8}, "spread_in_decades": 4.0}, {"celsius": 400, "log10_per_second": {"r²SCAN+rVV10": -1.3, "CCSD(T) on a cluster": -2.0, "HSE06-D3(BJ)": -1.3, "rev-vdW-DF2": 1.3, "RPBE": 1.2, "ωB97M-V on a cluster": -2.1}, "spread_in_decades": 3.4}, {"celsius": 500, "log10_per_second": {"r²SCAN+rVV10": 0.7, "CCSD(T) on a cluster": 0.0, "HSE06-D3(BJ)": 0.6, "rev-vdW-DF2": 2.9, "RPBE": 2.8, "ωB97M-V on a cluster": -0.1}, "spread_in_decades": 3.0}]}, {"of": "Backwards from the path's end over the saddle. The molecule can desorb instead, so this doesn't rank gases by how readily they react.", "rates": [{"celsius": 300, "log10_per_second": {"r²SCAN+rVV10": null, "CCSD(T) on a cluster": null, "HSE06-D3(BJ)": null, "rev-vdW-DF2": null, "RPBE": null, "ωB97M-V on a cluster": 11.2}}, {"celsius": 400, "log10_per_second": {"r²SCAN+rVV10": null, "CCSD(T) on a cluster": null, "HSE06-D3(BJ)": null, "rev-vdW-DF2": null, "RPBE": null, "ωB97M-V on a cluster": 11.3}}, {"celsius": 500, "log10_per_second": {"r²SCAN+rVV10": null, "CCSD(T) on a cluster": null, "HSE06-D3(BJ)": null, "rev-vdW-DF2": null, "RPBE": null, "ωB97M-V on a cluster": 11.4}}]}]}, "notes": ["Where two minima follow each other on the path, the saddle between them wasn't located. They can differ in conformation or in bonding."], "states": {"about": "All of these are r²SCAN+rVV10's, unless a key names another method. An atom's number is its place in the cell, and a bonded neighbour is any atom within about 1.3 times the sum of the covalent radii, which at a saddle can be a mere contact. Energies count from the surface before the step, with any arriving gas far away. An imaginary wavenumber is from DFT's curvature along a direction that the optimiser's model gave, so its size is a lower limit. Stiff vibrations are the harmonic ones above 1300 cm⁻¹, of the atoms around the reacting bonds alone. Bader's charges are left out where their basins were doubtful, and on a slab with covalent bonds between like atoms, where their signs can mislead. Löwdin's are on another scale, and are too positive by the electrons that their orbitals miss, as their mean shows. A slab's gap and edges are those of the whole thin slab at its k-points, surface states and underside included, so they aren't the material's own. Those points omit Γ, so they can overstate even the slab's gap, and serve only to compare states. Where a molecule has no bound empty level, its LUMO is a state of its box. The dipole is the whole cell's, and is positive where its positive end is on top.", "in_order": [{"state": "the surface before the step", "is": "a minimum", "energy_eV": 0.0, "lengths_Å": {"I83–H84": 4.12, "Ge4–H84": 1.54, "Ge4–I83": 3.97, "Ge8–I83": 2.57}, "stiff_vibrations_per_cm": [2050, 2052, 2054], "bonded_neighbours_Å": {"Ge4": "H84 1.54, Ge7 2.43, Ge8 2.43, Ge16 2.43", "Ge8": "Ge5 2.43, Ge4 2.43, Ge20 2.45, I83 2.57", "I83": "Ge8 2.57", "H84": "Ge4 1.54"}, "loewdin_charges_e": {"Ge4": 0.09, "Ge8": 0.14, "I83": -0.14, "H84": -0.02, "mean of all atoms": 0.03}, "gap_eV": {"r²SCAN+rVV10": 2.06, "HSE06-D3(BJ)": 2.43}, "band_edges_from_the_vacuum_eV": {"r²SCAN+rVV10": {"highest_filled": -5.19, "lowest_empty": -3.13}, "HSE06-D3(BJ)": {"highest_filled": -5.36, "lowest_empty": -2.93}}, "dipole_e_Å": -0.17}, {"state": "the path's start", "is": "a minimum", "energy_eV": 0.0, "lengths_Å": {"I83–H84": 4.12, "Ge4–H84": 1.54, "Ge4–I83": 3.96, "Ge8–I83": 2.57}}, {"state": "the saddle", "is": "a saddle", "energy_eV": 2.01, "lengths_Å": {"I83–H84": 1.67, "Ge4–H84": 2.55, "Ge4–I83": 3.78, "Ge8–I83": 2.96}, "angles_deg": {"Ge4–H84–I83": 126, "Ge8–I83–H84": 71}, "imaginary_wavenumber_per_cm": 89, "stiff_vibrations_per_cm": [1769, 2004, 2036], "bonded_neighbours_Å": {"Ge4": "Ge8 2.46, Ge7 2.49, Ge16 2.51", "Ge8": "Ge20 2.43, Ge5 2.44, Ge4 2.46, I83 2.96", "I83": "H84 1.67, Ge8 2.96", "H84": "I83 1.67"}, "loewdin_charges_e": {"Ge4": -0.17, "Ge8": 0.16, "I83": 0.17, "H84": 0.1, "mean of all atoms": 0.03}, "gap_eV": {"r²SCAN+rVV10": 1.28, "HSE06-D3(BJ)": 1.66}, "dipole_e_Å": 0.15}, {"state": "intermediate 1", "is": "a minimum", "energy_eV": 1.97, "lengths_Å": {"I83–H84": 1.63, "Ge4–H84": 3.39, "Ge4–I83": 4.2, "Ge8–I83": 3.07}}, {"state": "the path's end", "is": "a minimum", "energy_eV": 2.0, "lengths_Å": {"I83–H84": 1.62, "Ge4–H84": 4.0, "Ge4–I83": 4.09, "Ge8–I83": 3.1}, "stiff_vibrations_per_cm": [2003, 2021, 2261], "bonded_neighbours_Å": {"Ge4": "Ge8 2.45, Ge7 2.50, Ge16 2.53", "Ge8": "Ge5 2.45, Ge20 2.45, Ge4 2.45, I83 3.10", "I83": "H84 1.62, Ge8 3.10", "H84": "I83 1.62"}, "loewdin_charges_e": {"Ge4": -0.12, "Ge8": 0.15, "I83": 0.19, "H84": 0.11, "mean of all atoms": 0.03}, "gap_eV": {"r²SCAN+rVV10": 1.3, "HSE06-D3(BJ)": 1.65}, "dipole_e_Å": 0.23}, {"state": "the surface after the step", "is": "a minimum", "stiff_vibrations_per_cm": [2016, 2043], "bonded_neighbours_Å": {"Ge4": "Ge8 2.43, Ge7 2.50, Ge16 2.57", "Ge8": "Ge4 2.43, Ge5 2.43, Ge20 2.43"}, "loewdin_charges_e": {"Ge4": -0.08, "Ge8": 0.18, "mean of all atoms": 0.03}, "gap_eV": {"r²SCAN+rVV10": 0.98, "HSE06-D3(BJ)": 1.33}, "band_edges_from_the_vacuum_eV": {"r²SCAN+rVV10": {"highest_filled": -5.0, "lowest_empty": -4.02}, "HSE06-D3(BJ)": {"highest_filled": -5.14, "lowest_empty": -3.81}}, "dipole_e_Å": -0.06}, {"state": "the leaving gas", "is": "a molecule of HI", "lengths_Å": {"I83–H84": 1.61}, "stiff_vibrations_per_cm": [2322], "bonded_neighbours_Å": {"I83": "H84 1.61", "H84": "I83 1.61"}, "loewdin_charges_e": {"I83": -0.04, "H84": 0.11, "mean of all atoms": 0.04}, "homo_lumo_gap_eV": {"r²SCAN+rVV10": 5.62, "HSE06-D3(BJ)": 6.2}}]}, "structures": {"about": "Positions in Å of the reacting groups and the atoms that hold them, with the vacuum along +z. The slab is periodic in its plane, so two bonded atoms may be printed a cell apart. The minima and saddles are r²SCAN+rVV10's.", "the path's start": "Ge4 1.97 4.22 15.18; Ge5 6.03 4.22 15.18; Ge7 0.00 5.64 15.20; Ge8 4.00 5.56 15.14; Ge16 2.00 2.81 13.20; Ge20 4.00 7.10 13.24; I83 4.00 6.81 17.39; H84 2.00 3.34 16.44", "the saddle": "Ge4 1.98 3.99 15.58; Ge5 6.01 4.25 15.14; Ge7 0.10 5.58 15.20; Ge8 3.88 5.39 14.89; Ge16 2.00 2.88 13.32; Ge20 4.00 7.13 13.19; I83 3.85 6.58 17.60; H84 2.95 5.18 17.61", "the path's end": "Ge4 1.92 3.92 15.62; Ge5 5.98 4.26 15.15; Ge7 0.09 5.56 15.20; Ge8 3.80 5.33 14.91; Ge16 2.02 2.90 13.31; Ge20 3.98 7.09 13.22; I83 3.85 6.97 17.54; H84 4.40 5.62 18.25"}, "run_times": ["relaxations with the learned potential PET-MAD and D3(BJ) (84 atoms): 38 s on 8 vCPUs (Intel Xeon).", "search for the step's paths with the learned potential PET-MAD and D3(BJ) (84 atoms): 1,378 s on 16 vCPUs (Intel Xeon).", "r²SCAN+rVV10 relaxation in our DFT code, with the learned potential PET-MAD choosing the steps, 4 runs (82 to 84 atoms): 77 to 150 s each on 16 vCPUs (AMD EPYC, Intel Xeon).", "r²SCAN+rVV10 single point in our DFT code, with a search for lower electronic states, 9 runs (82 to 84 atoms): 155 to 919 s each on 16 vCPUs (AMD EPYC, Intel Xeon).", "r²SCAN+rVV10 search for saddles and their ends in our DFT code, with the learned potential PET-MAD choosing the steps (84 atoms): 31,532 s on 16 vCPUs (Intel Xeon).", "r²SCAN+rVV10 relaxation of a molecule in our DFT code, with the learned potential PET-MAD choosing the steps (2 atoms): 28 s on 8 vCPUs (Intel Xeon).", "r²SCAN+rVV10 single point of a molecule in our DFT code, with a search for lower electronic states (2 atoms): 47 s on 8 vCPUs (Intel Xeon).", "rev-vdW-DF2 single point of a molecule in our DFT code, with a search for lower electronic states (2 atoms): 12 s on 8 vCPUs (AMD EPYC).", "RPBE single point of a molecule in our DFT code, with a search for lower electronic states (2 atoms): 21 s on 8 vCPUs (Intel Xeon).", "HSE06-D3(BJ) single point of a molecule in our DFT code, with a search for lower electronic states (2 atoms): 37 s on 8 vCPUs (Intel Xeon).", "rev-vdW-DF2 single point in our DFT code, with a search for lower electronic states (84 atoms): 76 s on 16 vCPUs (AMD EPYC).", "RPBE single point in our DFT code, with a search for lower electronic states (84 atoms): 61 s on 16 vCPUs (AMD EPYC).", "HSE06-D3(BJ) single point in our DFT code, with a search for lower electronic states (84 atoms): 23 s on one H100.", "rev-vdW-DF2 single points on 3 structures in our DFT code, with a search for lower electronic states (84 atoms): 223 s on 16 vCPUs (AMD EPYC).", "RPBE single points on 3 structures in our DFT code, with a search for lower electronic states (84 atoms): 324 s on 16 vCPUs (AMD EPYC).", "HSE06-D3(BJ) single points on 3 structures in our DFT code, with a search for lower electronic states (84 atoms): 66 s on one H100.", "r²SCAN+rVV10 force constants by finite differences in our DFT code, 4 runs (82 to 84 atoms): 623 to 1,148 s each on 16 vCPUs (AMD EPYC, Intel Xeon).", "r²SCAN+rVV10 force constants by finite differences in our DFT code (2 atoms): 66 s on 8 vCPUs (Intel Xeon).", "single points of a molecule or a capped cluster in HSE06-D3(BJ), ωB97M-V, r²SCAN+rVV10, in a triple-zeta basis, in our DFT code, 5 runs (2 to 20 atoms): 7 to 60 s each on 8 vCPUs (AMD EPYC, Intel Xeon).", "CCSD(T) of a molecule or a capped cluster in a triple-zeta basis, with MP2 in a quadruple-zeta one, in our DFT code, 4 runs (18 to 20 atoms): 154 to 374 s each on 32 vCPUs (Intel Xeon).", "CCSD(T) of a molecule or a capped cluster in a triple-zeta basis, with MP2 in a quadruple-zeta one, in our DFT code (2 atoms): 5 s on 8 vCPUs (AMD EPYC)."]}